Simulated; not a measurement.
{"stack_from_the_bottom_up": "Cu(111) | HfSi(010)", "subject": "The electrical resistance and the adhesion of a clean, sharp join of two conductors, as at the floor of a via in a chip's wiring.", "series": ["Sharp joins with Cu(111) (what changes is the other conductor, and with it the match of the lattices)", "Sharp joins with HfSi(010) (what changes is the other conductor, and with it the match of the lattices)"], "method": {"structure": "Plane-wave PAW r²SCAN in our DFT code, at 0 K, with a smooth cutoff centred on 450 eV and no spin–orbit coupling. The slab has 100 atoms and 69 Å², with vacuum beyond it and a dipole correction. Its crystals share one plane lattice, at which each bulk was relaxed along the normal. Each lead's outer planes keep that bulk's spacing, and the upper ones move as one block. The rest was relaxed with 12 k-points in the plane and 0.2 eV of Gaussian smearing, without spin.", "search": "The learned potentials PET-MAD-XS and PET-MAD proposed forms, in 360 relaxations and short anneals. Those varied each crystal's translation and twin, and the number of each lead's atoms at its face (by whole formula units), which come from or go to its bulk. 2 of 2 independent searches ended within 0.01 J/m² of PET-MAD's lowest. r²SCAN relaxed 6 forms, and the lowest that kept both leads' crystals whole is given. The faces, their terminations and orientation, and the repeat were chosen, and not searched. The interfaces were kept sharp, so mixing and reaction weren't tried.", "resistance": "Landauer transmission at zero bias between two semi-infinite perfect crystals, from plane-wave PAW DFT in our DFT code, in r²SCAN, PBEsol, LAK (the meta-GGA of Lebeda, Aschebrock and Kümmel) and PBEsol+SOC (with spin–orbit coupling), all on one structure. The junction's potential comes from a slab of 208 atoms, with about 15 Å or more of each crystal, k-points that span 57 Å or more, Fermi–Dirac occupations at 300 K and no search for lower electronic states. Each crystal's potential comes from a bulk run of its own. The plane waves fade out smoothly around 450 eV in r²SCAN, 360 eV in PBEsol, 570 eV in LAK and 360 eV in PBEsol+SOC. The conductance per area, G, is averaged over the electrons' energies at 300 K, with the atoms at rest, and is summed over 1,290 inequivalent k-points in r²SCAN, which the program refined. With G₁ and G₂ the perfect crystals' ballistic conductances, the specific resistance is 1/G − (1/G₁ + 1/G₂)/2, a formula that takes the arriving electrons' directions to be randomised. 1 fΩ m² is 10⁻¹⁵ Ω m².", "adhesion": "The work of adhesion parts two materials. A bare lead is left with a perfect, pure face, for which any atoms come from or go to its bulk. Each half keeps the stack's plane lattice, and was shaken and relaxed by r²SCAN, with no search for reconstructions. The energies are single points with 28 k-points and 0.15 eV of smearing, extrapolated to none, each with a search for lower electronic states, which tries other magnetic orders in r²SCAN only. PBEsol and RPBE use r²SCAN's structures, scaled evenly to their own mean volume of the two leads."}, "checks_and_errors": {"resistance": "This method missed its lab check. On sharp joins of 27 pairs of elemental metals, the main method differed from the resistances measured in cold, mostly sputtered multilayers by a factor of 1.8 on average, with 16 too high, and several off by over threefold. A magnet counted by a quarter of the sum of its two spins' resistances. Without the 4 pairs that mix most in those samples the mean factor was 1.6. Where two pairs' measurements differ by over 75%, it ordered them rightly 83% of the time. Through a layer of h-BN it was many orders of magnitude under the one measurement, whose transferred sheet may not have been in clean contact. We found no usable measurement for a conducting liner, a residue or a compound's join. As a second code, SIESTA with TBtrans repeated 88 of our smaller junctions in PBEsol, on the same structures and by the same formula. Of those, 53 had a liner or residue, and 81 were drawn at random. It gave no result on 2 more. It hadn't finished 2 more. Our DFT code's whole resistance differed from SIESTA's by a median 1.9%, and by at most 17%.", "adhesion": "Works of adhesion missed our lab check, on 12 similar pairs, nearly all with Cu. Clean cells at 0 K differed from the measurements, most of which were made hot, by 99% of their size on average (10 too high).", "our_tests_of_these_stacks": "In 12 stacks, longer leads with refined k-points moved the resistance by under 4%, but by 9% through graphene. In eight, denser k-points moved the work by under 1%. Relaxing 4 Å more of each lead moved the work by up to 3%, and the resistance by up to 4% in six joins and by 5, 9 and 21% through three crystalline films. In 12 joins drawn at random, a search of twice the effort from another seed found a form over 0.01 J/m² lower once, by 0.02 J/m². Another orientation can change both values far more. ", "limits": "A real join is often rough, mixed or contaminated. A small repeat has no widely spaced misfit dislocations, and fixes the crystals' orientation and strain."}, "layers_in_r²SCAN": {"lower Cu": {"crystal": "fcc", "surface_cells": 12, "principal_strains_in_the_plane_percent": [2.3, 1.7], "strain_along_the_normal_percent": -1.4}, "upper HfSi": {"crystal": "FeB type", "axes_of_its_indices_A": [6.9, 3.8, 5.2], "surface_cells": 2, "principal_strains_in_the_plane_percent": [-1.6, -2.2], "strain_along_the_normal_percent": 1.5, "least_angle_between_its_closest_rows_and_those_of_the_crystal_below_deg": 1}, "atoms_added_to_the_lower_and_the_upper_lead's_perfect_face": [0, 0]}, "resistance": {"by_method": {"r²SCAN": {"specific_resistance_fOhm_m2": 4.42, "conductance_per_fOhm_m2": 0.1488, "perfect_crystal's_ballistic_conductance_per_fOhm_m2": {"lower Cu": 1.11, "upper HfSi": 0.271}, "percent_of_channels_reflected": {"lower Cu": 86.6, "upper HfSi": 45.0}, "percent_that_must_reflect_for_want_of_a_channel_at_the_same_wavevector_of_this_cell": {"lower Cu": 76.0, "upper HfSi": 0.0}, "program's_estimate_of_the_k_sum's_error_in_the_conductance_percent": 0.8}, "PBEsol": {"specific_resistance_fOhm_m2": 4.49, "conductance_per_fOhm_m2": 0.1475, "perfect_crystal's_ballistic_conductance_per_fOhm_m2": {"lower Cu": 1.11, "upper HfSi": 0.272}, "percent_of_channels_reflected": {"lower Cu": 86.7, "upper HfSi": 45.7}, "percent_that_must_reflect_for_want_of_a_channel_at_the_same_wavevector_of_this_cell": {"lower Cu": 75.0, "upper HfSi": 0.0}, "program's_estimate_of_the_k_sum's_error_in_the_conductance_percent": 0.8}, "LAK": {"specific_resistance_fOhm_m2": 4.36, "conductance_per_fOhm_m2": 0.1507, "perfect_crystal's_ballistic_conductance_per_fOhm_m2": {"lower Cu": 1.11, "upper HfSi": 0.274}, "percent_of_channels_reflected": {"lower Cu": 86.4, "upper HfSi": 45.1}, "percent_that_must_reflect_for_want_of_a_channel_at_the_same_wavevector_of_this_cell": {"lower Cu": 75.0, "upper HfSi": 0.0}, "program's_estimate_of_the_k_sum's_error_in_the_conductance_percent": 0.9}, "PBEsol+SOC": {"specific_resistance_fOhm_m2": 5.4, "conductance_per_fOhm_m2": 0.1245, "perfect_crystal's_ballistic_conductance_per_fOhm_m2": {"lower Cu": 1.11, "upper HfSi": 0.229}, "percent_of_channels_reflected": {"lower Cu": 88.7, "upper HfSi": 45.6}, "percent_that_must_reflect_for_want_of_a_channel_at_the_same_wavevector_of_this_cell": {"lower Cu": 79.0, "upper HfSi": 0.0}, "program's_estimate_of_the_k_sum's_error_in_the_conductance_percent": 0.9}}, "range_across_methods_as_percent_of_their_mean": 22.2, "what_it_adds_to_a_via_of_10_by_10_nm_in_r²SCAN_ohm": 44.2, "specific_resistance_if_the_join_scattered_every_electron_at_random_from_r²SCAN's_leads_fOhm_m2": 2.3}, "adhesion": {"lower Cu | upper HfSi": {"work_of_adhesion_J_m2": {"r²SCAN": 2.63, "PBEsol": 2.86, "RPBE": 2.02}, "work_functions_of_the_parted_faces_in_r²SCAN_eV": {"lower half": 4.75, "upper half": 3.51}}}, "other_low_forms": [{"r²SCAN_energy_over_the_given_form_J_m2": 0.008, "r²SCAN_specific_resistance_fOhm_m2": 4.33}], "bonds_and_charges_in_r²SCAN": {"lower Cu | upper HfSi": {"spacing_of_the_two_first_layers_A": 2.07, "their_ranges_of_heights_A": [1.02, 0.24], "pairs_of_the_two_materials": {"Cu-Si": {"shortest_A": 2.28, "within_2.92_A": {"per_nm2": 17.4, "mean_A": 2.48}}, "Cu-Hf": {"shortest_A": 2.6, "within_3.32_A": {"per_nm2": 27.5, "mean_A": 2.91}}}, "atoms_at_the_interface": {"lower Cu": {"Cu": {"atoms": 12, "mean_bader_charge_e": -0.15}}, "upper HfSi": {"Hf": {"atoms": 4, "mean_bader_charge_e": 1.45}, "Si": {"atoms": 4, "mean_bader_charge_e": -0.9}}}}, "the leads' deeper relaxed planes": {"lower Cu": {"Cu": {"atoms": 24, "mean_bader_charge_e": 0.0}}, "upper HfSi": {"Hf": {"atoms": 8, "mean_bader_charge_e": 1.37}, "Si": {"atoms": 8, "mean_bader_charge_e": -1.42}}}, "net_bader_charge_e_per_nm2": {"lower Cu": -2.7, "upper HfSi": 2.7}}, "notes": ["The first transmission failed in PBEsol+SOC, and was run again with other settings. In r²SCAN, PBEsol and LAK the slab has about 15 Å of each crystal, k-points that span 57 Å and Fermi–Dirac occupations at 300 K. In PBEsol+SOC the slab has about 15 Å of each crystal, k-points that span 38 Å and Fermi–Dirac occupations at 300 K."], "structure": {"about": "The relaxed slab. Its first 24 atoms and its next 16 are perfect crystal, which the lower and the upper lead continue.", "cell_A": [[5.1415, 0.0, 0.0], [0.0, 13.4365, 0.0], [0.0, 0.0, 31.0]], "atoms_A": [["Cu", 0.0, 3.014, 8.535], ["Cu", 3.856, 5.253, 8.535], ["Cu", 2.571, 7.493, 8.535], ["Cu", 1.285, 9.732, 8.535], ["Cu", 0.0, 11.971, 8.535], ["Cu", 3.856, 0.774, 8.535], ["Cu", 2.571, 3.014, 8.535], ["Cu", 1.285, 5.253, 8.535], ["Cu", 0.0, 7.493, 8.535], ["Cu", 3.856, 9.732, 8.535], ["Cu", 2.571, 11.971, 8.535], ["Cu", 1.285, 0.774, 8.535], ["Cu", 3.856, 3.767, 6.5], ["Cu", 2.571, 6.007, 6.5], ["Cu", 1.285, 8.246, 6.5], ["Cu", 0.0, 10.485, 6.5], ["Cu", 3.856, 12.725, 6.5], ["Cu", 2.571, 1.528, 6.5], ["Cu", 1.285, 3.767, 6.5], ["Cu", 0.0, 6.007, 6.5], ["Cu", 3.856, 8.246, 6.5], ["Cu", 2.571, 10.485, 6.5], ["Cu", 1.285, 12.725, 6.5], ["Cu", 0.0, 1.528, 6.5], ["Hf", 3.241, 3.205, 22.559], ["Hf", 3.241, 9.923, 22.559], ["Hf", 1.989, 13.282, 22.559], ["Hf", 1.989, 6.564, 22.559], ["Si", 0.615, 2.306, 22.559], ["Si", 0.615, 9.025, 22.559], ["Si", 4.616, 12.384, 22.559], ["Si", 4.616, 5.666, 22.559], ["Hf", 4.56, 0.84, 24.474], ["Hf", 4.56, 7.559, 24.474], ["Hf", 0.671, 4.2, 24.474], ["Hf", 0.671, 10.918, 24.474], ["Si", 2.045, 1.739, 24.474], ["Si", 2.045, 8.457, 24.474], ["Si", 3.185, 5.098, 24.474], ["Si", 3.185, 11.816, 24.474], ["Cu", 3.645, 0.909, 14.448], ["Cu", 3.103, 3.17, 15.467], ["Cu", 1.631, 5.145, 14.587], ["Cu", 0.285, 7.345, 14.473], ["Cu", 3.622, 9.786, 15.283], ["Cu", 2.215, 11.88, 14.632], ["Cu", 1.132, 0.64, 14.663], ["Cu", 0.283, 2.872, 14.607], ["Cu", 4.235, 5.267, 14.703], ["Cu", 2.802, 7.463, 14.628], ["Cu", 1.062, 9.589, 14.658], ["Cu", 4.768, 12.055, 14.719], ["Cu", 2.393, 1.529, 12.543], ["Cu", 1.292, 3.744, 12.573], ["Cu", 0.109, 5.94, 12.542], ["Cu", 3.983, 8.265, 12.639], ["Cu", 2.57, 10.421, 12.694], ["Cu", 1.14, 12.709, 12.599], ["Cu", 5.045, 1.492, 12.537], ["Cu", 3.824, 3.703, 12.762], ["Cu", 2.706, 6.011, 12.573], ["Cu", 1.414, 8.223, 12.529], ["Cu", 5.099, 10.505, 12.687], ["Cu", 3.687, 12.712, 12.575], ["Cu", 1.221, 2.273, 10.531], ["Cu", 5.11, 4.485, 10.57], ["Cu", 3.901, 6.766, 10.556], ["Cu", 2.63, 8.994, 10.566], ["Cu", 1.29, 11.21, 10.599], ["Cu", 5.088, 0.006, 10.543], ["Cu", 3.793, 2.274, 10.582], ["Cu", 2.57, 4.501, 10.582], ["Cu", 1.325, 6.731, 10.538], ["Cu", 0.039, 8.999, 10.581], ["Cu", 3.854, 11.209, 10.593], ["Cu", 2.513, 0.021, 10.545], ["Hf", 4.521, 0.843, 16.894], ["Hf", 4.549, 7.553, 16.914], ["Hf", 0.568, 4.191, 16.888], ["Hf", 0.753, 10.945, 16.924], ["Si", 1.916, 1.662, 16.704], ["Si", 2.003, 8.471, 16.682], ["Si", 3.073, 5.202, 16.721], ["Si", 3.306, 11.819, 16.73], ["Hf", 3.211, 3.209, 18.694], ["Hf", 3.282, 9.917, 18.709], ["Hf", 2.004, 13.289, 18.733], ["Hf", 1.949, 6.579, 18.728], ["Si", 0.612, 2.293, 18.735], ["Si", 0.655, 9.022, 18.739], ["Si", 4.627, 12.377, 18.748], ["Si", 4.562, 5.649, 18.742], ["Hf", 4.558, 0.835, 20.657], ["Hf", 4.563, 7.551, 20.653], ["Hf", 0.647, 4.19, 20.658], ["Hf", 0.677, 10.913, 20.67], ["Si", 2.034, 1.752, 20.64], ["Si", 2.042, 8.471, 20.643], ["Si", 3.171, 5.097, 20.636], ["Si", 3.202, 11.813, 20.638]]}, "run_times": ["r²SCAN relaxation of a bulk crystal, in our DFT code (1 atoms): 5 s on 8 vCPUs (AMD EPYC).", "r²SCAN relaxation of a bulk crystal, in our DFT code (8 atoms): 15 s on 16 vCPUs (AMD EPYC).", "r²SCAN relaxation of the bulk crystals on their common plane lattice, in our DFT code (8 atoms): 47 s on 16 vCPUs (Intel Xeon).", "search for the stack's forms with the learned potentials PET-MAD-XS and PET-MAD, 2 runs (100 atoms): 456 to 503 s each on 16 vCPUs (AMD EPYC).", "r²SCAN relaxation of the stack, in our DFT code, 6 runs (96 to 100 atoms): 336 to 2,332 s each on 16 vCPUs (AMD EPYC, Intel Xeon).", "r²SCAN single point of a strained bulk crystal, in our DFT code (1 atoms): 32 s on 16 vCPUs (AMD EPYC).", "r²SCAN single point, in our DFT code, 4 runs (40 to 100 atoms): 893 to 6,618 s each on 16 vCPUs (AMD EPYC, Intel Xeon, Intel Xeon 6975P-C).", "r²SCAN relaxation of one of the parted halves, in our DFT code, 2 runs (40 to 60 atoms): 90 to 131 s each on 16 vCPUs (Intel Xeon, Intel Xeon Platinum 8488C).", "PBEsol relaxation of a bulk crystal, in our DFT code (1 atoms): 5 s on 8 vCPUs (AMD EPYC).", "PBEsol relaxation of a bulk crystal, in our DFT code (8 atoms): 26 s on 16 vCPUs (Intel Xeon 6975P-C).", "PBEsol single point, in our DFT code, 3 runs (40 to 100 atoms): 230 to 723 s each on 16 vCPUs (AMD EPYC, Intel Xeon, Intel Xeon Platinum 8488C).", "RPBE relaxation of a bulk crystal, in our DFT code (1 atoms): 5 s on 8 vCPUs (AMD EPYC).", "RPBE relaxation of a bulk crystal, in our DFT code (8 atoms): 27 s on 16 vCPUs (Intel Xeon 6975P-C).", "RPBE single point, in our DFT code, 3 runs (40 to 100 atoms): 187 to 1,365 s each on 16 vCPUs (AMD EPYC 9R45, Intel Xeon 6975P-C).", "r²SCAN transmission in our DFT code, in which at least one calculation stopped for want of memory, 2 runs (208 atoms): 869 to 1,523 s each on 32 vCPUs (AMD EPYC, AMD EPYC 9755).", "r²SCAN transmission in our DFT code, 2 runs (208 atoms): 2,452 to 4,344 s each on 32 vCPUs (Intel Xeon).", "r²SCAN transmission in our DFT code, 2 runs (208 atoms): 800 to 833 s each on one H100.", "PBEsol transmission in our DFT code (208 atoms): 3,072 s on 32 vCPUs (AMD EPYC 9755).", "PBEsol transmission in our DFT code (208 atoms): 753 s on one H100.", "LAK transmission in our DFT code, in which at least one calculation stopped for want of memory: 157 s on 32 vCPUs (Intel Xeon).", "LAK transmission in our DFT code (208 atoms): 6,153 s on 32 vCPUs (Intel Xeon).", "LAK transmission in our DFT code (208 atoms): 1,009 s on one H100.", "transmission in our DFT code, with no result as it ran out of memory: 221 s on one H100.", "PBEsol+SOC transmission in our DFT code, in which at least one calculation stopped for want of memory, 2 runs: 3 to 735 s each on 32 vCPUs (AMD EPYC, Intel Xeon).", "PBEsol+SOC transmission in our DFT code, 2 runs (208 atoms): 472 to 4,094 s each on one H100."]}